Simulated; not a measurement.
{"formula": "BaInCr2O8", "space_group": "P-3", "property": "magnetic ordering temperature, exchange couplings and magnons", "method": {"name": "r²SCAN linear response, with a classical Monte Carlo", "program": "The DFT code and UppASD 6.0.2"}, "notes": ["The spins are turned slightly, with all the electrons free to relax, and the energy is mapped on E = −Σ J e·e over pairs of unit vectors, so a positive J favours parallel spins.", "The response leaves out the U with which the crystal was relaxed.", "The Curie–Weiss temperature is much rougher than an ordering temperature, and can have the wrong sign where couplings compete.", "A coupling's neighbours are the number of such pairs that an atom of its first site has, on average.", "The remaining notes are on the crystal's structure and ground state.", "r²SCAN+U can choose the wrong magnetic order, or give one to a crystal that really has none."], "caution": "Some of these results are doubtful; see the notes after them.", "values": {"curie_temperature_K": 67, "mean_field_temperature_K": 90, "curie_weiss_temperature_K": 90, "model_keeps_the_order": true, "magnon_bandwidth_meV": 148, "spin_wave_stiffness_meV_Å2": 335, "exchange_stiffness_pJ_per_m": 0.73, "mean_spins_with_what_they_induce_μB": {"Cr": 0.5}, "chief_couplings": [{"pair": "Cr–Cr", "distance_Å": 4.84, "neighbours": 1, "J_meV": 6.01}, {"pair": "Cr–Cr", "distance_Å": 4.84, "neighbours": 2, "J_meV": 3.74}, {"pair": "Cr–Cr", "distance_Å": 4.9, "neighbours": 1, "J_meV": 3.04}, {"pair": "Cr–Cr", "distance_Å": 4.9, "neighbours": 2, "J_meV": 0.51}, {"pair": "Cr–Cr", "distance_Å": 5.29, "neighbours": 2, "J_meV": 1.34}, {"pair": "Cr–Cr", "distance_Å": 5.29, "neighbours": 4, "J_meV": 0.6}, {"pair": "Cr–Cr", "distance_Å": 7.17, "neighbours": 1, "J_meV": 0.18}, {"pair": "Cr–Cr", "distance_Å": 7.17, "neighbours": 1, "J_meV": -0.13}, {"pair": "Cr–Cr", "distance_Å": 7.17, "neighbours": 1, "J_meV": 0.06}, {"pair": "Cr–Cr", "distance_Å": 7.21, "neighbours": 2, "J_meV": 0.54}, {"pair": "Cr–Cr", "distance_Å": 7.21, "neighbours": 1, "J_meV": 0.03}]}, "structure": {"cell": {"a": 5.291, "c": 7.578}, "sites": [["Ba", "1a", 0, 0, 0], ["In", "1b", 0, 0, 0.5], ["Cr", "2d", "1/3", "2/3", 0.2524], ["O", "2d", "1/3", "2/3", 0.037], ["O", "6g", 0.0699, 0.3371, 0.318]], "relaxed_in": "r²SCAN+U (U = 1 eV on Cr)", "starting_structure": "a calculated one from the Alexandria database"}, "ground_state": {"method": "r²SCAN+U", "program": "dft", "energy_above_hull_meV_per_atom": 86, "magnetic_order": "ferromagnetic"}, "notes_on_the_results": {"notes": ["An oxide or a halide without a gap is often a false metal, whose couplings can be far from the real crystal's.", "In this calculation it is a metal.", "All of one atom's couplings add up to: Cr +23.3 meV. The model fades them out between 12 and 24 Å, and each sum is of the faded ones, though the chief couplings are given whole. Pairs that the crystal's symmetry relates have different couplings in this order, which no Heisenberg model on a rigid lattice would give. One cause may be that the order strains the cell, so that the pairs' lengths differ from those listed by up to 0.08 Å. The couplings are therefore averaged for all but the magnons, and then add up to: Cr +23.3 meV.", "In the model this order is stable against every small turn, so no spiral, canting or other order lies lower.", "Moments this small change their size as they turn, which the model leaves out, so the temperatures may be wrong by a factor of two or more.", "The magnons are from linear spin-wave theory without anisotropy. Their stiffness is the geometric mean of three principal values that run from 260 to 420 meV Å². The higher magnons would be broadened by the electrons' spin flips. The model holds these small moments at a fixed size, so its magnons may be far off.", "The response is on a k-mesh of 600 points, with a smearing of 0.1 eV.", "A metal's distant couplings converge slowly. In our test on 142 metals of up to 16 atoms, by the force theorem, a k-mesh 1.5 times as fine, with the couplings faded out by 36 Å, changed the mean-field temperature by a median 1%. It changed those stiffnesses and magnon speeds that we would give as values by a median 3%, and one in ten by over 14%, and it reversed the order's stability against small turns in 9 of the metals.", "The remaining notes are on the crystal's structure and ground state.", "In its magnetic order, a distortion strains the crystal by up to 0.9% and shifts atoms by up to 0.09 Å, which is averaged out in the structure that is given.", "The ground state's Fermi level lies about 0.3 eV above a gap of about 2.4 eV, with 1 electron between them for every 12 atoms.", "The crystal comes out as a metal with its U, which suits insulators: a U favours moments, and an order of charges or orbitals that would open a gap can be missed."]}, "run_times": {"this_property": ["r²SCAN single point (12 atoms, 90 k-points, spin-polarised, light settings): 10 s on 16 vCPUs (AMD EPYC).", "r²SCAN single point with exchange couplings (12 atoms, 600 k-points, spin-polarised): 9.2 min on 16 vCPUs (Intel Xeon).", "UppASD, classical Heisenberg Monte Carlo temperature scan with the model's ground state and spin waves (2 spins and 594 couplings per cell, supercells of some thousands of spins): 2.3 min on 2 vCPUs (AMD EPYC).", "Together these used 2.6 vCPU-hours."]}}